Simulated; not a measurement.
{"what": "The passage of one V atom through monolayer 1H-MoSe₂ with one Se vacancy in the upper face.", "series": ["Metals through monolayer 1H-MoSe₂ with one Se vacancy in the upper face (the metal changes)", "V through openings in monolayer 1H-MoSe₂ (the opening changes)", "V through sheets with one chalcogen vacancy in the upper face (the sheet changes)"], "method": "Plane-wave PAW DFT in our DFT code, with a smooth cutoff about 450 eV, Gaussian smearing of 0.01 eV, a dipole correction and a search for lower electronic states at each minimum and top. Structures, and every value that names no other method, are from r²SCAN+rVV10 on Γ alone, at its own lattice constant. The values of HSE06+rVV10, rev-vdW-DF2, RPBE are single points at those structures, and not their own minima or saddles. HSE06's rVV10 has our DFT code's own fitted damping. RPBE has no dispersion. Each value under energies includes the change that r²SCAN+rVV10 gave on a Γ-centred 3×3 k-mesh. The periodic cell is neutral, with one guest, and the sheet free-standing, with no substrate, metal film or field. Energies are static, with no zero-point or thermal terms, and with collinear spin and no spin–orbit coupling.", "search": "The learned potential PET-MAD-S 1.6 proposed the structures: it dropped the atom on up to ten spots of each face (or of one, where they're alike) and put it at 16 random places in the sheet, all within 2.5 Å of the defect's middle, and relaxed 12 ways through, of which 2 had their minima relaxed in DFT. The minima and tops given here were then relaxed in r²SCAN+rVV10, with every atom free and the cell fixed, the tops by a climbing elastic band. The atom was also dropped into the widest channel in r²SCAN+rVV10 itself. The path is the lowest over all those hops, which may be joined through copies by symmetry. Hops that looked far lower than the highest weren't climbed. No path was tried on which the atom stays behind in place of one of the sheet's, so a lower route may exist.", "lab_check": "The barriers are unchecked, as we found no measured one for a metal's passage through a known opening. Against related measurements, mostly on supported sheets or bulk crystals, r²SCAN+rVV10 missed two of our marks. Taking a top under the free atom's energy plus 0.3 eV as passable, it gave 4 of 5 reported outcomes (3 of them inferred with DFT's help), but not the only one that was blocked, Au at bilayer silica. For K on graphene it gave a binding 46% (0.46 eV) stronger, and a height just over 7% lower, than those on graphite, against marks of 25% and 7%. It met our marks on 6 bond lengths in graphene's holes (1.2% off on average; 4 are EXAFS fits of N-doped carbon powders) and on adatoms' sites and magnetism (5 of 6 right, but not Co's site).", "known_errors": "The search can miss a lower path or minimum. A second one, with other random starts and twice the effort, moved 5 of 58 random cases' barriers by over 0.1 eV: one down by 0.4 eV (53%), and four up by 8 to 14%. Another learned potential led DFT to a barrier over 0.1 eV lower in 2 of 27 (by 4 to 5%), and to such a deeper minimum in 1 of 28 (by 7% of its binding). Cells about twice as large moved 10 barriers by 0.05 eV on average (1.5% of their mean, but 45% of the smallest), and their binding energies by up to 7%, though the cases that depend most on the k-mesh weren't among them. In 4 cases VASP, on the same structures, differed by up to 0.02 eV in the barrier (at most 8%) and up to 0.13 eV in the binding energy (29% of that one).", "definitions": "A minimum counts if the guest has pulled none of the sheet's atoms from its place and lies within 3.3 Å of the defect's axis, or else only where no other was found. A landing is the lowest such one that an atom dropped from that side relaxed into, which can lie within the sheet, or at which the proposed paths stopped at over 2.2 Å from the middle on that side, if the way from there has the same top. A barrier is the path's top over that landing, so it leaves out the energy to get away again afterwards. The binding energy is the free atom's and the empty sheet's, less that of the deepest minimum that counts, which needn't lie on the path. A height is over the sheet's middle plane, as that lies about the atom. The solid metal is bcc V.", "empty_sheet": {"cell": "Mo27Se53", "unstrained_lattice_constant_A": 3.304, "faces_are_alike": false, "widest_straight_channel_radius_to_the_nuclei_A": 1.83, "cell_moment_muB": {"r²SCAN+rVV10": 0.0, "HSE06+rVV10": 0.0, "rev-vdW-DF2": 0.0, "RPBE": 0.0}, "highest_filled_and_lowest_empty_level_from_the_upper_vacuum_eV": {"r²SCAN+rVV10": [-5.6, -4.42], "HSE06+rVV10": [-5.84, -4.23]}, "about": "This is the lowest form that was found from starts near the plain cut. One whose atoms have hopped to other sites could be lower.", "largest_move_as_the_opening_relaxed_A": 0.16}, "free_atom_moment_muB": {"r²SCAN+rVV10": 5.0, "HSE06+rVV10": 5.0, "rev-vdW-DF2": 5.0, "RPBE": 5.0}, "outcome": "On the way from below the atom meets a trap, out of which it has to climb about 1.8 eV in r²SCAN+rVV10, more than the barrier from that side.", "energies": {"barrier_from_above_eV": {"r²SCAN+rVV10": 2.63, "HSE06+rVV10": 2.93, "rev-vdW-DF2": 2.25, "RPBE": 2.49}, "barrier_from_below_eV": {"r²SCAN+rVV10": 0.73, "HSE06+rVV10": 1.08, "rev-vdW-DF2": 0.17, "RPBE": 0.55}, "binding_energy_eV": {"r²SCAN+rVV10": 4.13, "HSE06+rVV10": 4.08, "rev-vdW-DF2": 4.33, "RPBE": 3.61}, "top_over_the_free_atom_eV": {"r²SCAN+rVV10": -1.51, "HSE06+rVV10": -1.15, "rev-vdW-DF2": -2.08, "RPBE": -1.12}, "deepest_minimum_over_the_solid_metal_eV": {"r²SCAN+rVV10": 0.78}, "top_over_the_solid_metal_eV": {"r²SCAN+rVV10": 3.41}, "deepest_minimum_over_an_adatom_on_the_perfect_sheet_eV": {"r²SCAN+rVV10": -2.16, "HSE06+rVV10": -2.47, "rev-vdW-DF2": -2.17, "RPBE": -2.06}, "top_over_an_adatom_on_the_perfect_sheet_eV": {"r²SCAN+rVV10": 0.47, "HSE06+rVV10": 0.45, "rev-vdW-DF2": 0.08, "RPBE": 0.44}}, "agreement": {"barrier_from_above": "The 4 functionals span 0.68 eV (26% of r²SCAN+rVV10's value), and agree on the sign.", "binding_energy": "The 4 functionals span 0.72 eV (17% of r²SCAN+rVV10's value), and agree on the sign.", "top_over_the_free_atom": "The 4 functionals span 0.96 eV (64% of r²SCAN+rVV10's value), and agree on the sign."}, "rates": {"about": "log₁₀ of the passages a second of an atom at the upper landing, by Arrhenius's law with an assumed, and not calculated, attempt frequency of 10¹³ per second. It leaves out getting away on the far side, and the atom's leaving by easier ways.", "at_100_C": {"r²SCAN+rVV10": -22.5, "HSE06+rVV10": -26.6, "rev-vdW-DF2": -17.4, "RPBE": -20.6, "spread_in_decades": 9.2}, "at_400_C": {"r²SCAN+rVV10": -6.7, "HSE06+rVV10": -8.9, "rev-vdW-DF2": -3.8, "RPBE": -5.6, "spread_in_decades": 5.1}}, "landing_from_above": {"height_A": 1.87, "nearest_neighbours_A": {"Mo": [2.56, 2.56, 2.83], "Se": [2.83, 2.83]}, "guest_hirshfeld_moment_muB": 1.85, "guest_bader_charge_e": 0.87, "largest_move_of_a_sheet_atom_A": 0.12, "cell_moment_muB": {"r²SCAN+rVV10": 1.0, "HSE06+rVV10": 1.0, "rev-vdW-DF2": 1.0, "RPBE": 1.0}, "highest_filled_and_lowest_empty_level_from_the_upper_vacuum_eV": {"r²SCAN+rVV10": [-5.11, -4.09], "HSE06+rVV10": [-5.47, -3.8]}}, "landing_from_below": {"height_A": -3.04, "nearest_neighbours_A": {"Se": [2.45, 2.45, 2.46], "Mo": [2.99]}, "guest_hirshfeld_moment_muB": 3.21, "guest_bader_charge_e": 0.97, "largest_move_of_a_sheet_atom_A": 0.19, "cell_moment_muB": {"r²SCAN+rVV10": 5.0, "HSE06+rVV10": 5.0, "rev-vdW-DF2": 5.0, "RPBE": 5.0}, "highest_filled_and_lowest_empty_level_from_the_upper_vacuum_eV": {"r²SCAN+rVV10": [-4.92, -4.35], "HSE06+rVV10": [-5.32, -4.13]}}, "top_of_the_path": {"height_A": 0.11, "nearest_neighbours_A": {"Mo": [2.41, 2.43, 2.46], "Se": [2.46, 2.47, 2.54, 2.56, 2.71]}, "guest_hirshfeld_moment_muB": 0.44, "guest_bader_charge_e": 1.03, "sheet_bonds_opened": ["Mo–Se from 2.52 to 3.63 Å", "Mo–Se from 2.51 to 3.11 Å"], "sheet_bonds_made": ["Mo–Se from 4.09 to 2.87 Å"], "largest_move_of_a_sheet_atom_A": 1.08, "cell_moment_muB": {"r²SCAN+rVV10": 1.0, "HSE06+rVV10": 1.0, "rev-vdW-DF2": 1.0, "RPBE": 1.0}, "highest_filled_and_lowest_empty_level_from_the_upper_vacuum_eV": {"r²SCAN+rVV10": [-5.32, -4.8], "HSE06+rVV10": [-5.56, -4.57]}, "energy_of_bending_the_sheet_alone_eV": 4.98}, "path": {"about": "From above to below, in r²SCAN+rVV10, without the finer mesh. Energies count from the landing from above, and the images' include the smearing's entropy.", "steps": [{"minimum_eV": 0.0, "height_A": 1.87, "nearest_neighbours_A": {"Mo": [2.56, 2.56, 2.83], "Se": [2.83, 2.83]}}, {"hop": "climbed", "top_eV": 2.27, "images_height_A": [1.87, 1.87, 1.86, 1.8, 1.68, 1.54, 1.26, 1.1], "images_eV": [0.0, 0.01, 0.05, 0.62, 1.03, 1.53, 2.27, 2.22], "images_cell_moment_muB": [1.0, 1.0, 1.0, 1.0, 1.0, 1.0, 1.0, 1.0]}, {"minimum_eV": 2.22, "height_A": 1.1, "nearest_neighbours_A": {"Mo": [2.39, 2.73, 2.83], "Se": [2.41, 2.62, 2.65, 2.66]}}, {"hop": "climbed", "top_eV": 2.59, "images_height_A": [1.1, 0.7, 0.25, 0.11, 0.02, -0.07], "images_eV": [2.22, 2.48, 2.54, 2.59, 2.17, 2.0], "images_cell_moment_muB": [1.0, 1.0, 1.0, 1.0, 1.0, 1.0]}, {"minimum_eV": 2.0, "height_A": -0.07, "nearest_neighbours_A": {"Se": [2.4, 2.41, 2.54, 2.62, 2.68], "Mo": [2.44, 2.52, 2.54]}}, {"hop": "climbed", "top_eV": 2.07, "images_height_A": [-0.07, -0.15, -0.29, -0.48, -0.8], "images_eV": [2.0, 2.07, 1.9, 1.9, 1.91], "images_cell_moment_muB": [1.0, 1.0, 1.0, 1.0, 1.0]}, {"minimum_eV": 1.91, "height_A": -0.8, "nearest_neighbours_A": {"Se": [2.29, 2.43, 2.46, 2.61], "Mo": [2.34, 2.48, 2.82]}}, {"hop": "climbed", "top_eV": 2.03, "images_height_A": [-0.8, -0.89, -0.69, -0.58, -0.33], "images_eV": [1.91, 2.03, 2.03, 1.42, 0.79], "images_cell_moment_muB": [1.0, 1.0, 1.0, 1.0, 1.0]}, {"minimum_eV": 0.79, "height_A": -0.33, "nearest_neighbours_A": {"Mo": [2.35, 2.99, 3.03, 3.21], "Se": [2.4, 2.44, 2.44, 2.52, 2.57]}}, {"hop": "climbed", "top_eV": 2.48, "images_height_A": [-0.33, -0.48, -0.86, -1.4, -1.72, -2.38, -3.04], "images_eV": [0.79, 0.99, 1.69, 1.79, 1.93, 2.48, 1.89], "images_cell_moment_muB": [1.0, 1.0, 1.0, 1.0, 1.0, 1.0, 5.0]}, {"minimum_eV": 1.89, "height_A": -3.04, "nearest_neighbours_A": {"Se": [2.45, 2.45, 2.46], "Mo": [2.99]}}], "crosses_this_far_from_the_axis_A": 1.7, "higher_paths_tops_eV": [2.78]}, "structures": {"about": "Cartesian positions in Å, from r²SCAN+rVV10, of the guest and of 24 of the sheet's atoms about its way.", "cell": [[14.866, 8.583, 0.0], [-14.866, 8.583, 0.0], [0.0, 0.0, 17.0]], "empty": ["Mo 3.26 -1.88 -0.04", "Mo 1.57 0.90 -0.10", "Se 3.19 0.00 1.62", "Se 3.29 0.02 -1.70", "Mo -1.57 0.90 -0.10", "Se 0.00 0.00 -1.81", "Se -1.60 2.76 1.62", "Se -1.66 2.84 -1.70", "Mo 0.00 3.77 -0.04", "Se 1.60 2.76 1.62", "Se 1.66 2.84 -1.70", "Mo -1.64 -4.75 0.00", "Mo -3.26 -1.88 -0.04", "Se -1.59 -2.76 1.62", "Se -1.63 -2.86 -1.70", "Mo 1.64 -4.75 0.00", "Mo 0.00 -1.81 -0.10", "Se 1.59 -2.76 1.62", "Se 1.63 -2.86 -1.70", "Se -4.91 -2.83 1.65", "Se -4.95 -2.86 -1.65", "Mo -4.93 0.95 0.00", "Se -3.19 0.00 1.62", "Se -3.29 0.02 -1.70"], "landing_from_above": ["V -0.34 -0.20 1.71", "Mo 3.31 -1.90 -0.04", "Mo 1.56 0.90 -0.08", "Se 3.19 -0.01 1.63", "Se 3.30 0.00 -1.69", "Mo -1.64 0.92 -0.19", "Se -0.01 0.00 -1.85", "Se -1.59 2.76 1.58", "Se -1.64 2.92 -1.74", "Mo 0.01 3.81 -0.04", "Se 1.58 2.77 1.63", "Se 1.66 2.86 -1.69", "Mo -1.64 -4.73 0.00", "Mo -3.30 -1.91 -0.05", "Se -1.60 -2.73 1.62", "Se -1.70 -2.89 -1.75", "Mo 1.65 -4.74 -0.01", "Mo -0.02 -1.88 -0.19", "Se 1.60 -2.75 1.58", "Se 1.71 -2.88 -1.74", "Se -4.93 -2.85 1.65", "Se -4.99 -2.88 -1.66", "Mo -4.92 0.95 0.00", "Se -3.17 -0.02 1.62", "Se -3.36 -0.03 -1.75"], "landing_from_below": ["V -0.01 -1.97 -3.20", "Mo 3.30 -1.88 -0.05", "Mo 1.59 0.93 -0.10", "Se 3.19 0.00 1.61", "Se 3.32 0.03 -1.70", "Mo -1.60 0.97 -0.13", "Se 0.00 0.06 -1.80", "Se -1.60 2.77 1.63", "Se -1.68 2.89 -1.71", "Mo 0.00 3.78 -0.03", "Se 1.59 2.76 1.63", "Se 1.68 2.87 -1.69", "Mo -1.64 -4.77 -0.02", "Mo -3.30 -1.88 -0.06", "Se -1.58 -2.76 1.54", "Se -1.75 -2.93 -1.77", "Mo 1.65 -4.77 -0.03", "Mo 0.03 -1.90 -0.21", "Se 1.59 -2.77 1.55", "Se 1.76 -2.93 -1.80", "Se -4.91 -2.83 1.65", "Se -5.00 -2.86 -1.65", "Mo -4.94 0.96 0.00", "Se -3.19 0.02 1.60", "Se -3.32 0.03 -1.71"], "top_of_the_path": ["V -1.33 -1.01 0.03", "Mo 3.50 -2.14 -0.07", "Mo 1.42 1.14 -0.12", "Se 3.04 -0.09 1.49", "Se 3.15 -0.10 -1.66", "Mo -1.65 1.38 -0.13", "Se -0.16 0.26 -1.86", "Se -1.62 3.00 1.70", "Se -1.71 3.14 -1.82", "Mo -0.03 3.91 -0.05", "Se 1.53 2.85 1.66", "Se 1.63 2.97 -1.76", "Mo -1.64 -4.80 0.03", "Mo -3.52 -2.11 0.02", "Se -1.67 -2.82 1.68", "Se -1.59 -2.84 -1.60", "Mo 1.69 -4.83 -0.08", "Mo 0.99 -1.54 -0.45", "Se 1.67 -2.88 1.52", "Se 1.94 -3.15 -1.99", "Se -5.06 -2.94 1.77", "Se -5.09 -2.95 -1.70", "Mo -4.92 0.94 0.05", "Se -3.08 -0.01 1.59", "Se -3.28 -0.04 -1.58"]}, "run_times": ["relaxation with r²SCAN+rVV10 in our DFT code (3 atoms): 7 s on 8 vCPUs (AMD EPYC).", "starting structures, relaxed by the learned potential PET-MAD-S 1.6 (80 atoms): 46 s on 4 vCPUs (AMD EPYC).", "r²SCAN+rVV10 relaxations in our DFT code, with searches for lower electronic states, 29 runs (80 to 81 atoms): 147 to 5,867 s each on 16 vCPUs (AMD EPYC, Intel Xeon).", "a search for resting places and paths, by the learned potential PET-MAD-S 1.6 (81 atoms): 3,033 s on 8 vCPUs (AMD EPYC).", "r²SCAN+rVV10 climbing elastic band in our DFT code, with a search for lower electronic states at its top, 7 runs (81 atoms): 1,953 to 5,553 s each on 16 vCPUs (AMD EPYC, Intel Xeon).", "single points in our DFT code, with searches for lower electronic states, by r²SCAN+rVV10, rev-vdW-DF2, RPBE, 5 runs (1 to 81 atoms): 73 to 2,281 s each on 16 vCPUs (AMD EPYC, Intel Xeon).", "HSE06+rVV10 single point in our DFT code, started from r²SCAN+rVV10's, with searches for lower electronic states, 4 runs (80 to 81 atoms): 50 to 142 s each on one H100.", "single points in our DFT code, with searches for lower electronic states, by r²SCAN+rVV10 (80 atoms): 375 s on 16 vCPUs (AMD EPYC).", "HSE06+rVV10 single point in our DFT code, started from r²SCAN+rVV10's, with searches for lower electronic states (1 atoms): 24 s on one H200.", "r²SCAN+rVV10 relaxation of the solid metal in our DFT code (1 atoms): 11 s on 8 vCPUs (AMD EPYC)."]}